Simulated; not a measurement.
{"formula": "CdSO4·H2O", "space_group": "P2_1/c", "property": "large polarons", "method": {"name": "r²SCAN, by Fröhlich's model and Feynman's solution of it, from the band masses, the Born charges and the vibrations at Γ", "program": "dft", "known_error": "In our tests on six simple semiconductors and halides, the electrons' coupling lay within 20% of the value that follows from measurements in five (listed by Devreese, arXiv:cond-mat/0004497) and was half of it in CuCl (whose measured phonon we took from memory), and holes, edges of d or f bands and compounds of Pb, Bi or Po weren't tested."}, "notes": ["Masses are in electron masses, at the polar phonons' energy from each band edge, and α is the Fröhlich coupling. The model leaves out short-range forces, which can trap a carrier whatever its α.", "The remaining notes are on the crystal's structure and ground state.", "The gap in r²SCAN is typically 20 to 30% too narrow, by our tests."], "caution": "Some of these results are doubtful; see the notes after them.", "structure": {"cell": {"a": 7.646, "b": 7.438, "c": 8.168, "beta": 122.5}, "sites": [["Cd", "4e", 0.2162, 0.2389, 0.4547], ["H", "4e", 0.2071, 0.5199, 0.6908], ["H", "4e", 0.4267, 0.0696, 0.3003], ["S", "4e", 0.2562, 0.6185, 0.2425], ["O", "4e", 0.1135, 0.7356, 0.6148], ["O", "4e", 0.1328, -0.0001, 0.7885], ["O", "4e", 0.2771, 0.098, 0.235], ["O", "4e", 0.3302, 0.5142, 0.1349], ["O", "4e", 0.4351, 0.6979, 0.4161]], "relaxed_in": "r²SCAN", "starting_structure": "a calculated one from the Materials Project"}, "values": {"electron_frohlich_coupling": 3.21, "electron_polaron_binding_meV": 155, "electron_polaron_mass_m_e": 1.0, "hole_frohlich_coupling": 7.03, "hole_polaron_binding_meV": null, "hole_polaron_mass_m_e": null, "mean_longitudinal_polar_phonon_meV": 46}, "ground_state": {"method": "r²SCAN", "program": "dft", "energy_above_hull_meV_per_atom": 0, "magnetic_order": "none"}, "notes_on_the_results": {"notes": ["ε∞ is 2.68 and ε₀ is 7.01, and 1/ε∞ − 1/ε₀, as a mean over directions, is 0.231. The longitudinal polar modes that screen most lie between 15 and 150 meV. One mean stands for them only roughly.", "Electrons, at Γ: the conductivity mass is 0.52, and α uses ⟨√m⟩² = 0.52. Summed over the polar modes, α is 3.21, and with a mean phonon of 46 meV the length √(ħ/2mω) is 12.6 Å. The polaron is bound by 155 meV, and its mass is 1.0.", "Holes, at Γ: the conductivity mass is 2.4, and α uses ⟨√m⟩² = 2.5. Summed over the polar modes, α is 7.03, and with a mean phonon of 46 meV the length √(ħ/2mω) is 5.7 Å. The polaron is bound by 377 meV, and its mass is 48. The polaron's binding and mass count as no value, since so strongly coupled a carrier may well trap itself and hop, which a large polaron's model doesn't describe."]}, "run_times": {"this_property": ["r²SCAN DFPT Γ-point phonons, permittivity and Born charges with their ground state (36 atoms, 3×3×3 k-mesh, further k-points of its own for the field's response): 82 s on 16 vCPUs (AMD EPYC).", "r²SCAN single point with band energies (36 atoms, 3×3×3 k-mesh, bands at 105 k-points): 32 s on 16 vCPUs (Intel Xeon).", "Together these used 30 vCPU-minutes."]}}